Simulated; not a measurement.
{"formula": "C16H16Np", "space_group": "P2_1/c", "property": "orbital make-up of the electronic states", "method": {"name": "r²SCAN+rVV10, with Löwdin's projections of the states", "program": "our DFT code", "known_error": "In our tests on 61 crystals, our DFT code and VASP agreed within 0.05 eV on a centre and 1 point on a share nine times in ten, but another choice of orbitals often changes a share by 10 to 60% of itself, and typically moves a centre by 0.1 eV, or by 0.3 for an early metal's d and 0.7 for a metal's p."}, "notes": ["Our DFT code projects the states on free atoms' orbitals, made orthogonal by Löwdin's method, and our own script averages over energy, so counts and shares are approximate.", "A shell's centre is the mean energy of the middle 80% of its filled states, over all its element's atoms, and its marks are the means around their 10% and 90% points. Its count includes its share of the bonds, so a formally empty shell has one too.", "Energies are from the valence-band top, and states are counted down to −12 eV, or −17 for Np 6d and C 2p. A shell may have gaps between its marks, so its centre is a mean and needn't be a level. Weight in a distant band can pull a mark far out, and the centre too.", "In reality the 5f states of Np are much changed by spin–orbit coupling and by correlation, which are left out, so their figures are only a rough guide.", "The shares of the highest filled and the lowest empty state are means over any states that are degenerate with them. Those within 0.3 eV can differ, since a flatter band nearby can outweigh that state.", "The rest of the states lies in shells that aren't named, such as most elements' outer s, or in no orbital, as between the atoms. Most metals' empty p shells aren't projected on, so their neighbours' counts and shares take in part of that weight.", "The d shell of Np is wide enough to take in part of the neighbours' states, so its weight in the filled states can be too high.", "The remaining notes are on the crystal's structure and ground state.", "A partly filled 5f shell has several states in r²SCAN, and a calculation can end in one that is up to 0.1 eV per atom above the lowest, with another gap and another ranking of the magnetic orders.", "The ground state's moments on neptunium are the spins alone, without the orbital moments that spin–orbit coupling brings. The real moments on neptunium, and their order, may be quite different, or they may vanish.", "r²SCAN puts the filled 5f levels of neptunium too high and the empty ones too low, so the real gap may be much wider than r²SCAN's.", "With spin–orbit coupling a gap in r²SCAN+rVV10 is usually too narrow, so it needn't be nearer the real one than the gap without.", "r²SCAN+rVV10 can choose the wrong magnetic order, or give one to a crystal that really has none."], "caution": "The crystal's structure or ground state is in some doubt; see the notes after the results.", "values": {"filled_shells": {"Np 6d": {"electrons_per_atom": 1.9, "centre_eV": null, "lower_mark_eV": null, "upper_mark_eV": -1.0}, "Np 5f": {"electrons_per_atom": 4.0, "centre_eV": -0.31, "lower_mark_eV": -1.2, "upper_mark_eV": -0.1}, "C 2p": {"electrons_per_atom": 3.2, "centre_eV": -5.76, "lower_mark_eV": -11.6, "upper_mark_eV": -1.6}, "H 1s": {"electrons_per_atom": 0.7, "centre_eV": -5.85, "lower_mark_eV": -9.5, "upper_mark_eV": -3.8}}, "shares_within_0.3_eV_of_the_valence_band_top_percent": {"Np 5f": 58, "C 2p": 40, "H 1s": 1, "the rest": 1}, "shares_within_0.3_eV_of_the_conduction_band_bottom_percent": {"Np 5f": 92, "C 2p": 7}, "shares_of_the_highest_filled_state_percent": {"C 2p": 81, "Np 5f": 17, "the rest": 1}, "shares_of_the_lowest_empty_state_percent": {"Np 5f": 92, "C 2p": 8}, "other_spins_edge_below_the_valence_band_top_eV": 0.1, "other_spins_edge_above_the_conduction_band_bottom_eV": 0.6, "top_and_bottom_have_opposite_spins": true}, "structure": {"cell": {"a": 6.94, "b": 8.605, "c": 11.573, "beta": 117.48}, "sites": [["Np", "2a", 0, 0, 0], ["C", "4e", 0.0541, 0.0162, 0.7878], ["C", "4e", 0.0992, 0.7004, 0.0303], ["C", "4e", 0.1275, 0.2094, 0.5162], ["C", "4e", 0.1721, 0.5222, 0.7564], ["C", "4e", 0.2356, 0.0927, 0.8857], ["C", "4e", 0.2669, 0.2055, 0.9815], ["C", "4e", 0.2811, 0.7256, 0.63], ["C", "4e", 0.3108, 0.6091, 0.7225], ["H", "4e", 0.1, 0.5758, 0.2411], ["H", "4e", 0.142, 0.6263, 0.9697], ["H", "4e", 0.2145, 0.1411, 0.604], ["H", "4e", 0.2575, 0.0671, 0.3284], ["H", "4e", 0.3878, 0.0453, 0.8962], ["H", "4e", 0.4376, 0.2246, 0.0486], ["H", "4e", 0.4319, 0.743, 0.129], ["H", "4e", 0.4781, 0.5696, 0.7738]], "relaxed_in": "r²SCAN+rVV10", "starting_structure": "a measured one from the Crystallography Open Database"}, "ground_state": {"method": "r²SCAN+rVV10", "program": "our DFT code", "energy_above_hull_meV_per_atom": 167, "magnetic_order": "ferromagnetic", "kind_of_order_is_decided_in_this_method": false}, "notes_on_the_results": {"notes": ["Part of Np 6d lies far down, among the s bands, which pull its lower mark down to −16.0 eV, and can pull its centre too, which comes out at −4.66 eV, so neither is given as a value.", "The remaining notes are on the crystal's structure and ground state.", "Its volume ends 5% smaller than in the measured structure from which it began. The calculation leaves out thermal and zero-point expansion.", "The magnetic order is undecided, since the lowest states are too close to rank with confidence.", "The gap depends on the order: in r²SCAN+rVV10 and on the same k-points, another state, with opposed spins and no net moment, has a gap that is 0.08 eV wider."]}, "run_times": {"this_property": ["Our DFT code, r²SCAN+rVV10 single point with density of states (66 atoms, 36 k-points, 336-point k-mesh for the density of states, spin-polarised): 8.9 min on 16 vCPUs (Intel Xeon)."]}}